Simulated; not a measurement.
{"formula": "K4ScPu3Te8", "space_group": "R-3m", "property": "effective masses", "method": {"name": "r²SCAN+rVV10 without spin–orbit coupling or phonons, as the bare bands' conductivity masses, averaged over each edge's carriers at 300 K", "program": "The DFT code and BoltzTraP2 26.3.1"}, "notes": ["A carrier's mass is the harmonic mean over directions.", "The distance to the next band is the least at one k-point, among the states within 0.1 eV of the edge.", "A density-of-states mass is that of one band with both spins which would hold as many carriers.", "Spin–orbit coupling splits a degenerate valence top, and can make the holes' density-of-states mass lighter.", "The moments are held in their order, which a real crystal may have lost at 300 K. Another order, even of nearly the same energy, can halve or double a heavy mass.", "Values are capped at 50 mₑ. A heavier mass is only rough, and the interpolation's noise can make it far too light.", "The calculated cell is nearly 4 copies of a smaller one. That folds the bands, so the next band can be the same one, brought from another wavevector.", "In reality an actinide's 5f bands are much changed by spin–orbit coupling and by correlation, which are left out, so the figures for any edge that is made of them are only a rough guide.", "The remaining notes are on the crystal's structure and ground state.", "A partly filled 5f shell has several states in r²SCAN, and a calculation can end in one that is up to 0.1 eV per atom above the lowest, with another gap and another ranking of the magnetic orders.", "The ground state's two gaps alone don't show whether spin–orbit coupling has inverted the bands.", "With moments on an open 5f shell, the gap in r²SCAN+rVV10 was typically one to two thirds of HSE06's in our tests, both without spin–orbit coupling, which may narrow them.", "With spin–orbit coupling a gap in r²SCAN+rVV10 is usually too narrow, unless the bands are inverted, so it needn't be nearer the real one than the gap without.", "r²SCAN+rVV10 can choose the wrong magnetic order, or give one to a crystal that really has none."], "caution": "Some of these results are doubtful; see the notes after them.", "values": {"electron_mass_mₑ": 11, "electron_masses_by_direction_mₑ": {"in the ab plane": 7.6, "along c": "over 50"}, "electron_density_of_states_mass_mₑ": 15, "effective_density_of_conduction_states_at_300_K_per_cm3": 1.5e+21, "distance_to_the_next_conduction_band_of_its_spin_eV": 0.0, "distance_to_the_conduction_bottom_of_the_other_spin_eV": 0.7, "hole_mass_mₑ": "over 50", "hole_masses_by_direction_mₑ": {"in the ab plane": 37, "along c": "over 50"}, "hole_density_of_states_mass_mₑ": 13, "effective_density_of_valence_states_at_300_K_per_cm3": 1.1e+21, "distance_to_the_next_valence_band_of_its_spin_eV": 0.0, "distance_to_the_valence_top_of_the_other_spin_eV": 0.47}, "structure": {"cell": {"a": 9.012, "c": 24.176}, "sites": [["K", "3a", 0, 0, 0], ["K", "9e", 0.5, 0, 0], ["Sc", "3b", 0, 0, 0.5], ["Pu", "9d", 0.5, 0, 0.5], ["Te", "6c", 0, 0, 0.2392], ["Te", "18h", 0.1593, 0.8407, 0.5694]], "relaxed_in": "r²SCAN+rVV10", "starting_structure": "a calculated one from the Alexandria database"}, "ground_state": {"method": "r²SCAN+rVV10", "program": "dft", "energy_above_hull_meV_per_atom": 3, "magnetic_order": "ferromagnetic", "kind_of_order_is_decided_in_this_method": false}, "notes_on_the_results": {"notes": ["Electrons: 7.60 mₑ in the ab plane and 110 along c, with a harmonic mean of 11.0. Their density-of-states mass, that of one band with both spins which would hold as many carriers as all their valleys do, is 15.1 mₑ. At the edge's own wavevector, the next band of its spin lies 0.04 eV higher. Among the states within 0.1 eV of the edge, that vertical distance falls to zero. The other spin's edge lies about 0.70 eV higher.", "Holes: 36.9 mₑ in the ab plane and 630 along c, with a harmonic mean of 54. Their density-of-states mass, that of one band with both spins which would hold as many carriers as all their valleys do, is 12.6 mₑ. Two bands of one spin meet at the edge, to within 5 meV. The other spin's edge lies about 0.47 eV lower.", "The gap of these bands, 0.75 eV, is well under HSE06's, 1.74, so their edges may be other states than the real ones, or have other shapes.", "A check of the slopes at some points suggests that the interpolation makes the electrons about 13% too heavy.", "The remaining notes are on the crystal's structure and ground state.", "The ground state's moments on plutonium are the spins alone, without the orbital moments that spin–orbit coupling brings. The real moments on plutonium, and their order, may be quite different, or they may vanish.", "The magnetic order is undecided, since the lowest states are too close to rank with confidence."], "on_the_method": {"known_error": "We have no test on magnets or on bands as narrow as its electrons' and holes', whose masses depend strongly on the functional, and whose real carriers often hop as small polarons."}}, "run_times": {"this_property": ["r²SCAN+rVV10 single point with band energies, 6 runs (16 atoms, 4×4×4 k-mesh, spin-polarised): from 29 s (bands at 17 k-points) to 4.9 min (bands at 262 k-points) on 16 vCPUs, summing to 15 min.", "BoltzTraP2, band interpolation and Boltzmann transport (16 atoms, 21 bands, 356 irreducible k-points): 6 s on 4 vCPUs (AMD EPYC).", "Together these used 4.1 vCPU-hours."]}}